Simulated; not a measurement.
{"material": "amorphous SiO₂/largely crystalline HfO₂ with an oxide layer of 50% Al and 50% Na", "family": "dipole layers between amorphous silica and largely crystalline hafnia", "design": {"dopant": "Na", "codopant": "Al", "share": 50}, "added_cations_1e14_per_cm2": {"Al": 3.63, "Na": 3.63}, "method": "Learned potentials made this structure. NEP89 quenched the two films, and PET-MAD relaxed them, and then, with every mass set to 25 u, melted the middle of the stack at 5000 K, held it at 3200 K for 4.5 ps, cooled it to 1400 K in 9 ps and then to 100 K, and relaxed it. r²SCAN at 500 eV (PAW, Γ point, dipole correction) then relaxed it for up to 12 steps, towards 0.12 eV/Å. Atoms tagged 0 stayed where the potentials put them, and those tagged 2 moved as one body. The undoped stacks' and crystalline oxides' values were calculated beforehand in the DFT code, with the same PAW files. A threshold shift is the vacuum step of a blank, which is the same stack with a layer of HfO₂, less this stack's.", "check_against_measurements": "This method missed its check: for six elements, differences between mean shifts were 0.32 V off, where 0.25 was allowed and predicting no change gives 0.44. That supports a large change's direction, and not its size. The other quantities are unchecked. Measured with Al alone, in other stacks: +40 mV for each 10¹⁴/cm² (Suarez-Segovia et al., IEEE Electron Device Letters), and +0.12 V for 0.56 nm of its oxide (Zheng et al., IEEE Transactions on Electron Devices, 2022). No measured shift was compared for Na.", "limits": "There is no silicon channel, gate metal or fixed charge, and the layer was put at the interface by hand. The potentials have no explicit long-range electrostatics. PET-MAD's energies favour large dipoles more than r²SCAN's do, so it probably exaggerates differences between layers. The slab's free faces can set its gap. The melt's height is fixed by an assumed volume for each oxide, which the added thickness mostly repeats.", "note": "This is one small glass. Its step scatters from glass to glass by 0.6 to 1.2 V, depending on the layer, so only the mean of many is a prediction. A state's shares are as the DFT code divides it among the atoms, and another division would give other shares.", "zero_of_the_shifts": "The blank only adds HfO₂ to HfO₂, which should shift nothing, yet its vacuum step lies 0.26 ± 0.05 V from that of the stack with no layer, for an unknown cause. So the zero of these shifts is unsure by about that much, and those from the blank were mostly more negative than the measured ones.", "threshold_shift_of_all_cells_V": {"mean": -0.811, "standard_error": 0.077, "cells": 125, "mean_from_the_stack_with_no_layer": -0.545}, "r2SCAN": {"vacuum_step_hafnia_less_silica_eV": -0.026, "slab_gap_eV": 4.257, "highest_filled_state_shares": {"Si": 0.0, "O": 0.94, "Hf": 0.06, "Na": 0.0, "Al": 0.0}, "lowest_empty_state_shares": {"Si": 0.18, "O": 0.66, "Hf": 0.06, "Na": 0.08, "Al": 0.01}, "threshold_shift_V": -1.5, "largest_force_left_eV_per_angstrom": 1.096, "dopants": {"Al": {"effective_coordination_number": 4.19, "oxygen_bond_angstrom": 1.789, "share_of_its_oxygens_on_Si": 0.4, "share_of_its_oxygens_on_Hf": 0.67}, "Na": {"effective_coordination_number": 4.39, "oxygen_bond_angstrom": 2.45, "share_of_its_oxygens_on_Si": 0.47, "share_of_its_oxygens_on_Hf": 0.63}}, "Si_O_Si_bridges": 43, "oxygens_on_one_Si": 10, "O_O_bonds": 0}, "structure_from_the_learned_potentials": {"cell_angstrom": [10.5, 10.5, 29.0], "elements": "Si Si O O Si O Si O Si Si O O O O O O Si O O Si O O Si O O O O O Si O O O O Si O O Si Si O O Si O Si Si O O Si Si O O O O O O Si O O O O O O O Si O O Si O Si Si O O Si O O O Hf Hf O Hf Hf O Hf Hf O O O O O O Hf O O O O O O O O O Hf Hf O O O Hf Hf O O O Hf O O O O Hf O Hf O O Hf Hf O Hf Hf Hf Hf O O O O O Hf O Hf O O O O O Hf O O O Hf Na Na Na Na O O O O O Al O Al Al O O Al", "tags": "1010111100011110001000011011000000011001111000111010100111000110000100011122122211121221221112212221211211121222212111221211212111222211212111221111111111111111", "positions_angstrom": [[0.565, 3.645, 12.11], [3.743, 7.962, 6.483], [5.293, 8.566, 15.589], [6.683, 7.696, 8.378], [9.751, 6.401, 12.286], [1.316, 7.957, 9.764], [8.104, 9.793, 11.127], [2.725, 5.668, 9.587], [7.82, 4.75, 7.536], [2.595, 2.684, 7.813], [5.491, 1.182, 6.65], [2.76, 0.321, 13.108], [4.538, 2.18, 12.391], [8.466, 0.719, 11.83], [6.91, 9.841, 10.045], [7.615, 5.301, 9.055], [2.109, 6.927, 8.793], [10.08, 1.79, 8.649], [6.255, 6.752, 10.806], [6.416, 6.373, 9.263], [4.412, 10.348, 8.612], [3.906, 3.559, 8.132], [4.159, 0.345, 7.075], [10.345, 7.561, 13.196], [5.826, 7.185, 13.208], [9.396, 4.462, 7.373], [2.903, 4.027, 16.709], [4.68, 0.062, 11.096], [6.806, 7.455, 6.766], [1.114, 6.364, 7.661], [6.284, 1.548, 9.146], [2.072, 2.208, 9.249], [2.573, 7.153, 5.631], [4.028, 4.717, 9.253], [5.128, 5.672, 8.6], [0.135, 3.499, 10.551], [10.19, 8.063, 9.853], [6.64, 1.864, 7.581], [7.368, 5.939, 6.511], [2.15, 3.405, 12.196], [10.016, 0.987, 12.335], [0.192, 5.115, 12.657], [4.738, 7.19, 16.343], [9.496, 8.738, 6.838], [3.752, 9.564, 6.183], [1.523, 3.654, 7.139], [4.245, 0.611, 12.573], [0.581, 2.093, 9.854], [4.306, 4.232, 10.807], [0.493, 5.216, 5.443], [8.183, 6.075, 12.583], [6.892, 3.44, 7.304], [10.218, 2.516, 12.972], [9.544, 8.254, 8.4], [1.056, 6.641, 6.069], [9.776, 6.736, 10.687], [9.574, 9.342, 10.605], [0.521, 0.999, 11.045], [3.296, 7.754, 8.048], [2.926, 1.389, 6.922], [8.011, 1.134, 7.183], [10.314, 10.484, 13.536], [3.776, 3.582, 12.269], [10.473, 7.84, 5.886], [5.292, 7.533, 6.151], [9.605, 1.288, 7.155], [10.063, 10.273, 6.773], [5.549, 0.208, 9.742], [0.107, 3.94, 6.435], [7.954, 8.522, 6.296], [10.096, 2.412, 6.047], [7.031, 7.143, 12.2], [3.499, 5.411, 19.173], [3.322, 8.189, 13.584], [1.895, 4.077, 21.74], [8.614, 0.576, 23.122], [4.58, 3.96, 15.662], [4.613, 7.582, 21.546], [3.368, 0.578, 23.131], [6.028, 2.328, 22.021], [5.255, 5.858, 15.636], [10.355, 0.614, 19.087], [1.905, 2.742, 18.01], [9.865, 4.08, 21.535], [0.729, 4.398, 17.934], [9.864, 0.579, 21.539], [4.664, 2.331, 23.498], [10.379, 9.863, 17.388], [4.613, 0.582, 21.543], [0.781, 5.828, 22.021], [5.886, 3.543, 17.154], [0.42, 1.74, 17.326], [0.598, 2.423, 19.834], [9.862, 7.579, 21.536], [1.894, 7.58, 21.741], [4.656, 2.04, 15.133], [9.912, 2.331, 23.496], [7.472, 9.329, 23.545], [7.471, 5.824, 23.55], [5.137, 0.334, 15.846], [6.028, 9.328, 22.023], [2.318, 0.309, 18.563], [8.417, 3.333, 18.398], [2.221, 2.328, 23.557], [9.843, 7.522, 19.349], [8.397, 9.616, 17.074], [0.773, 5.945, 19.889], [2.222, 9.329, 23.556], [8.242, 8.217, 18.389], [3.366, 7.578, 23.133], [7.143, 0.578, 21.73], [4.614, 4.086, 21.546], [1.893, 0.578, 21.743], [0.356, 9.31, 19.913], [0.781, 2.328, 22.025], [5.862, 2.452, 19.846], [4.584, 7.401, 19.488], [8.73, 5.861, 19.438], [9.913, 9.324, 23.496], [8.617, 7.575, 23.122], [9.814, 4.26, 19.418], [7.47, 2.326, 23.544], [4.106, 0.642, 19.483], [1.801, 9.103, 17.274], [0.78, 9.327, 22.024], [2.014, 6.007, 18.048], [7.144, 4.078, 21.731], [2.814, 7.999, 18.761], [1.114, 8.852, 15.176], [5.196, 9.356, 19.868], [7.14, 7.576, 21.738], [3.366, 4.078, 23.132], [9.912, 5.826, 23.493], [8.616, 4.076, 23.12], [7.128, 0.654, 16.38], [5.243, 10.281, 13.635], [4.663, 5.829, 23.507], [5.489, 7.328, 17.752], [2.22, 5.829, 23.552], [6.917, 2.087, 18.108], [8.69, 8.855, 15.305], [3.443, 2.664, 19.371], [4.665, 9.331, 23.502], [6.026, 5.826, 22.029], [7.046, 5.629, 17.981], [3.986, 6.463, 12.066], [10.025, 1.68, 15.314], [1.816, 6.645, 14.448], [5.752, 5.647, 19.96], [3.151, 10.085, 15.931], [8.416, 0.622, 18.674], [5.074, 0.807, 17.806], [4.07, 4.505, 13.545], [4.628, 4.087, 19.742], [0.555, 7.382, 17.654], [2.482, 9.571, 14.317], [10.072, 8.897, 14.302], [7.683, 8.632, 12.177], [3.072, 7.085, 16.441], [5.001, 8.518, 13.863]]}, "structure_after_r2SCAN": {"cell_angstrom": [10.5, 10.5, 29.0], "elements": "Si Si O O Si O Si O Si Si O O O O O O Si O O Si O O Si O O O O O Si O O O O Si O O Si Si O O Si O Si Si O O Si Si O O O O O O Si O O O O O O O Si O O Si O Si Si O O Si O O O Hf Hf O Hf Hf O Hf Hf O O O O O O Hf O O O O O O O O O Hf Hf O O O Hf Hf O O O Hf O O O O Hf O Hf O O Hf Hf O Hf Hf Hf Hf O O O O O Hf O Hf O O O O O Hf O O O Hf Na Na Na Na O O O O O Al O Al Al O O Al", "tags": "1010111100011110001000011011000000011001111000111010100111000110000100011122122211121221221112212221211211121222212111221211212111222211212111221111111111111111", "positions_angstrom": [[0.563, 3.762, 12.068], [3.743, 7.962, 6.483], [5.124, 8.804, 15.664], [6.683, 7.696, 8.378], [9.712, 6.511, 12.347], [1.309, 7.957, 9.757], [8.122, 9.865, 11.118], [2.716, 5.656, 9.568], [7.82, 4.75, 7.536], [2.595, 2.684, 7.813], [5.491, 1.182, 6.65], [2.719, 0.42, 13.067], [4.501, 2.212, 12.271], [8.47, 0.791, 11.825], [6.917, 9.866, 10.042], [7.615, 5.301, 9.055], [2.109, 6.927, 8.793], [10.08, 1.79, 8.649], [6.267, 6.779, 10.811], [6.416, 6.373, 9.263], [4.412, 10.348, 8.612], [3.906, 3.559, 8.132], [4.159, 0.345, 7.075], [10.275, 7.664, 13.294], [5.807, 7.335, 13.224], [9.396, 4.462, 7.373], [2.749, 3.73, 16.302], [4.669, 0.062, 11.084], [6.806, 7.455, 6.766], [1.114, 6.364, 7.661], [6.284, 1.548, 9.146], [2.072, 2.208, 9.249], [2.573, 7.153, 5.631], [4.028, 4.717, 9.253], [5.128, 5.672, 8.6], [0.165, 3.573, 10.5], [10.184, 8.117, 9.863], [6.64, 1.864, 7.581], [7.368, 5.939, 6.511], [2.157, 3.536, 12.181], [10.008, 1.098, 12.351], [0.176, 5.226, 12.62], [4.468, 7.482, 16.427], [9.496, 8.738, 6.838], [3.752, 9.564, 6.183], [1.523, 3.654, 7.139], [4.216, 0.659, 12.54], [0.577, 2.134, 9.852], [4.34, 4.273, 10.784], [0.493, 5.216, 5.443], [8.148, 6.16, 12.639], [6.892, 3.44, 7.304], [10.236, 2.637, 12.933], [9.544, 8.254, 8.4], [1.056, 6.641, 6.069], [9.726, 6.845, 10.744], [9.587, 9.433, 10.56], [0.509, 1.074, 11.058], [3.296, 7.754, 8.048], [2.926, 1.389, 6.922], [8.011, 1.134, 7.183], [10.356, 10.601, 13.533], [3.789, 3.631, 12.219], [10.473, 7.84, 5.886], [5.292, 7.533, 6.151], [9.605, 1.288, 7.155], [10.063, 10.273, 6.773], [5.546, 0.212, 9.745], [0.107, 3.94, 6.435], [7.954, 8.522, 6.296], [10.096, 2.412, 6.047], [7.009, 7.229, 12.212], [3.23, 5.264, 18.696], [3.265, 8.294, 13.657], [1.604, 4.561, 21.834], [8.323, 1.06, 23.216], [4.488, 4.096, 15.54], [4.322, 8.066, 21.641], [3.076, 1.062, 23.226], [5.737, 2.811, 22.115], [4.712, 6.119, 15.631], [10.33, 1.139, 19.091], [1.885, 3.484, 18.05], [9.574, 4.564, 21.63], [0.552, 5.011, 17.925], [9.573, 1.063, 21.634], [4.372, 2.815, 23.592], [10.398, 10.439, 17.302], [4.322, 1.066, 21.638], [0.49, 6.312, 22.116], [5.839, 3.823, 16.975], [0.503, 2.304, 17.472], [0.344, 2.956, 19.959], [9.571, 8.063, 21.631], [1.603, 8.064, 21.836], [4.784, 2.212, 14.934], [9.621, 2.814, 23.59], [7.181, 9.813, 23.64], [7.18, 6.308, 23.645], [5.038, 0.599, 15.874], [5.737, 9.812, 22.118], [2.269, 0.5, 18.67], [8.175, 3.812, 18.518], [1.93, 2.812, 23.651], [9.573, 8.051, 19.454], [8.406, 10.125, 17.018], [0.57, 6.421, 20.04], [1.931, 9.813, 23.65], [8.099, 8.827, 18.416], [3.075, 8.062, 23.228], [6.852, 1.062, 21.824], [4.322, 4.569, 21.64], [1.602, 1.062, 21.838], [0.122, 9.8, 19.986], [0.49, 2.812, 22.119], [5.634, 2.922, 19.863], [4.636, 8.036, 19.582], [8.55, 6.34, 19.463], [9.622, 9.808, 23.59], [8.326, 8.058, 23.217], [9.612, 4.702, 19.451], [7.179, 2.81, 23.639], [3.961, 1.11, 19.522], [1.698, 9.496, 17.321], [0.489, 9.811, 22.119], [1.806, 6.574, 18.424], [6.853, 4.562, 21.825], [2.784, 8.341, 19.044], [1.041, 9.048, 15.229], [5.247, 9.864, 19.964], [6.849, 8.06, 21.832], [3.075, 4.562, 23.227], [9.621, 6.309, 23.587], [8.325, 4.559, 23.215], [6.978, 0.971, 16.446], [5.191, 10.379, 13.632], [4.372, 6.313, 23.602], [5.315, 7.553, 17.784], [1.929, 6.313, 23.647], [6.785, 2.444, 18.121], [8.63, 9.117, 15.347], [3.196, 2.97, 19.555], [4.374, 9.814, 23.596], [5.735, 6.31, 22.123], [6.812, 5.858, 18.065], [3.966, 6.528, 12.122], [11.378, 1.85, 15.334], [1.733, 6.813, 14.684], [5.337, 6.088, 20.038], [2.992, 10.462, 15.884], [8.419, 1.146, 18.601], [4.89, 1.21, 17.798], [4.162, 4.574, 13.452], [4.392, 4.422, 19.819], [0.396, 7.922, 17.841], [2.414, 9.706, 14.316], [10.004, 9.067, 14.345], [7.708, 8.697, 12.159], [2.83, 7.598, 16.652], [4.946, 8.634, 13.928]]}, "run_times": ["melt and quench of 2 cells with the learned potential PET-MAD, 64 runs (160 atoms): 2,497 to 6,176 s each on 4 vCPUs (AMD EPYC, Intel Xeon).", "r²SCAN relaxation, 125 runs (160 atoms): 102 to 936 s each on 16 vCPUs (AMD EPYC, Intel Xeon).", "HSE06 single point, 4 runs (160 atoms): 386 to 855 s each on 16 vCPUs (AMD EPYC, Intel Xeon)."]}